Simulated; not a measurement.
{"formula": "CuTa2O6", "space_group": "P4_2/mnm", "property": "a calculation that gave no result", "of": {"calculation": "a core-hole calculation", "settings": {"element": "Cu", "functional": "hse06"}}, "method": {"name": "a core-hole calculation in HSE06, for the crystal as relaxed in r²SCAN", "program": "dft"}, "notes": ["The remaining notes are on the crystal's structure and ground state.", "A real form can lie above another if it is made at high pressure or temperature. DFT can also misrank two forms, as r²SCAN puts rutile above anatase, and hcp Co above bcc.", "r²SCAN can choose the wrong magnetic order, or give one to a crystal that really has none."], "caution": "The crystal's structure or ground state is in some doubt; see the notes after the results.", "structure": {"cell": {"a": 4.696, "c": 9.267}, "sites": [["Cu", "2a", 0, 0, 0], ["Ta", "4e", 0, 0, 0.3316], ["O", "4f", 0.3054, 0.3054, 0], ["O", "8j", 0.2952, 0.2952, 0.3212]], "relaxed_in": "r²SCAN", "starting_structure": "a calculated one from the Materials Project"}, "ground_state": {"method": "r²SCAN", "program": "dft", "energy_above_hull_meV_per_atom": 43, "magnetic_order": "antiferromagnetic"}, "notes_on_the_results": {"notes": ["The electrons did not reach self-consistency.", "The remaining notes are on the crystal's structure and ground state.", "Another structure of this formula, one from OQMD in space group Pmmm, lies 41 meV per atom below the crystal.", "Without a U, the gap in r²SCAN of a compound with moments on an open d shell can be several times too narrow."]}, "run_times": {"this_calculation": ["HSE06 single point (36 atoms, 54 k-points, spin-polarised): 2.9 min on 16 vCPUs (AMD EPYC).", "PBEsol+U DFPT permittivity and Born charges with their ground state (36 atoms, 90 k-points, further k-points of its own for the field's response, spin-polarised): 3.1 min on 16 vCPUs (AMD EPYC).", "pydefect, image-charge correction: 2 s on 4 vCPUs (AMD EPYC).", "HSE06 ΔSCF core-level binding energy from a ground state and a core-hole run, with its SCF unconverged (72 atoms, 3×3×3 k-mesh, spin-polarised): 12 min on 32 vCPUs (Intel Xeon).", "Together these used 8.2 vCPU-hours."]}}